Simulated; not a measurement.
{"formula": "Ga4SbAs3", "space_group": "P-43m", "property": "surface energy and band edges", "of": {"face": "(1 0 0)", "termination": "half a plane of As, with 2 Ga at 1.39 Å beneath it as cut"}, "method": {"name": "r²SCAN+rVV10 on a slab, with HSE06 for the band edges that are marked so", "program": "dft", "known_error": "In our tests on ten faces, ionisation energies were on average 0.4 eV off in HSE06 and 0.8 in r²SCAN, and up to 1.1 and 1.7 too low (MgO), and seven faces' affinities 0.3 and 0.4 eV off on average, and up to 0.9 and 1.2; the surface energy is untested."}, "notes": ["The cut leaves half of one plane on each side, and a face that ends in a whole plane can have very different values.", "The cut breaks 12.0 Ga–As (2.47 Å) bonds per nm², for the two new faces together.", "The slab is bare and stoichiometric. A learned potential (PET-OMat) chose its cut and starting positions, from which r²SCAN+rVV10 relaxed it, with its middle held. A reconstruction may have been missed.", "The remaining notes are on the crystal's structure and ground state.", "The ground state's two gaps alone don't show whether spin–orbit coupling has inverted the bands.", "With spin–orbit coupling a gap in r²SCAN+rVV10 is usually too narrow, unless the bands are inverted, so it needn't be nearer the real one than the gap without."], "caution": "Some of these results are doubtful; see the notes after them.", "values": {"surface_energy_J_per_m2": 1.08, "ionisation_energy_eV": 5.05, "electron_affinity_eV": 4.59, "ionisation_energy_hse06_eV": 5.19, "electron_affinity_hse06_eV": 4.36, "gap_at_face_eV": 0.46, "tensile_surface_stress_averaged_over_directions_N_per_m": 1.0, "outer_atoms_move_out_from_slab_middle_A": {"As": 0.05}}, "structure": {"cell": {"a": 5.764}, "sites": [["Ga", "4e", 0.2584, 0.2584, 0.2584], ["Sb", "1a", 0, 0, 0], ["As", "3c", 0, 0.5, 0.5]], "relaxed_in": "r²SCAN+rVV10", "starting_structure": "an ordered model of a disordered alloy, made by putting other elements into a structure from the Materials Project or the Crystallography Open Database and relaxing it with the learned potential PET-OMat", "slab": {"atoms": 64, "thickness_A": 23.1, "surface_cell": {"a": 5.76, "b": 11.53, "gamma": 90.0}}}, "ground_state": {"method": "r²SCAN+rVV10", "program": "dft", "energy_above_hull_meV_per_atom": 29, "magnetic_order": "none"}, "notes_on_the_results": {"notes": ["Relaxing forms new As–As bonds of 2.52 Å.", "It moves Ga atoms by up to 1.5 Å, so the values are of a face that has rearranged, and may no longer end as it was cut.", "The values leave out spin–orbit coupling, which takes the crystal's gap from 0.46 to 0.32 eV, and can move both band edges. If it inverts the bands, the real face may have states that cross the gap.", "Another cut of this face gives 0.99 J/m².", "The remaining notes are on the crystal's structure and ground state.", "In r²SCAN+rVV10, a gap as narrow as this crystal's is often half the real one, or less."]}, "run_times": {"this_property": ["The learned potential PET-OMat, first guess at the structure, which DFT may not use (8 atoms): 10 s on 4 vCPUs (Intel Xeon).", "The learned potential PET-OMat, screening and relaxations of candidate slabs, 3 runs (at most 128 atoms): from 52 s (1 face) to 2.8 min (9 faces) on 16 vCPUs, summing to 4.7 min.", "r²SCAN+rVV10 single point, 21 runs: from 23 s (24 atoms, 20 k-points, cell with vacuum) to 7.7 min (96 atoms, 25 k-points, cell with vacuum) on 16 vCPUs, summing to 44 min.", "r²SCAN+rVV10 single point, 5 runs: from 17 s (8 atoms, 180 k-points) to 73 s (8 atoms, 1,300 k-points) on 4 vCPUs (AMD EPYC), summing to 2.7 min.", "r²SCAN+rVV10 relaxation in a fixed cell, 11 runs (cell with vacuum): from 25 s (24 atoms, 12 k-points, 4 steps) to 8.7 min (96 atoms, 12 k-points, 8 steps) on 16 vCPUs (AMD EPYC), summing to 25 min.", "r²SCAN+rVV10 single point with band energies, 5 runs (cell with vacuum): from 67 s (40 atoms, 20 k-points, bands at 22 k-points) to 9.8 min (96 atoms, 25 k-points, bands at 14 k-points) on 16 vCPUs (AMD EPYC), summing to 20 min.", "r²SCAN+rVV10 single point with band energies (8 atoms, 5×5×5 k-mesh, bands at 1 k-point): 8 s on 4 vCPUs (AMD EPYC).", "HSE06 single point with band energies (8 atoms, 5×5×5 k-mesh, bands at 1 k-point): 28 s on 16 vCPUs (AMD EPYC).", "HSE06 single point, 3 runs (6 k-points, cell with vacuum): from 5.0 min (24 atoms) to 61 min (48 atoms) on 16 vCPUs (AMD EPYC), summing to 2.1 h.", "HSE06 single point, 2 runs (64 atoms, 4 k-points, cell with vacuum): 2.0 to 2.5 h each on 32 vCPUs (Intel Xeon).", "Together these used 203 vCPU-hours.", "These runs were for 6 cuts of its faces together."]}}